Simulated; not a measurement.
{"formula": "Na2InNpCl6", "space_group": "R3", "property": "refractive index and optical absorption", "method": {"name": "r²SCAN+rVV10 by independent particles, moved to HSE06's gap, without excitons, local fields, phonons or spin–orbit coupling", "program": "dft", "known_error": "We have no test on magnets, and in our tests on 54 other crystals with direct gaps over 1.2 eV, it missed the refractive index measured below the gap by 3% on average."}, "notes": ["In a magnet one shift for all transitions is crude, and those within an ion's own shell, which colour many such crystals, are missing. With Np, spin–orbit coupling could lower the edge by anything from almost nothing to about 1.2 eV, and no value from this spectrum is corrected for that. If p, d or f levels of Np form a band edge, spin–orbit coupling mixes them, which can brighten a weak or forbidden transition, though not one that parity forbids, and can shrink the spread between polarisations. r²SCAN+rVV10 misplaces the f levels of Np, so the transitions from or to them are unreliable.", "Spin–orbit coupling, which is left out, splits a partly filled f shell, and may change the gap and this spectrum markedly.", "The onsets share the error of HSE06's gap. We have no test on such magnets, and in our tests on four magnetic dioxides of actinides HSE06 missed the measured gap by 0.3 eV on average.", "Coordinates of k are in the reciprocal axes of the conventional cell.", "The remaining notes are on the crystal's structure and ground state.", "A partly filled 5f shell has several states in r²SCAN, and a calculation can end in one that is up to 0.1 eV per atom above the lowest, with another gap and another ranking of the magnetic orders.", "The ground state's moments on neptunium are the spins alone, without the orbital moments that spin–orbit coupling brings. The real moments on neptunium, and their order, may be quite different, or they may vanish.", "r²SCAN puts the filled 5f levels of neptunium too high and the empty ones too low, so the real gap may be much wider than r²SCAN's, as it was by 1.5 to 2 eV in our tests of three dioxides.", "r²SCAN+rVV10 can choose the wrong magnetic order, or give one to a crystal that really has none."], "caution": "Some of these results are doubtful; see the notes after them.", "values": {"refractive_index_at_long_wavelengths": 1.74, "electronic_permittivity": 3.04, "refractive_index_at_589_nm": 1.78, "refractive_index_at_589_nm_by_polarisation": {"across c": 1.77, "along c": 1.78}, "birefringence_at_long_wavelengths": 0.005, "birefringence_at_589_nm": 0.009, "abbe_number": 32, "onset_of_direct_absorption_at_1_per_μm_eV": 4.71, "onset_above_band_gap_eV": 0.96, "onset_of_direct_absorption_at_10_per_μm_eV": 4.93, "direct_absorption_at_589_nm_per_μm": 0, "efficiency_of_an_ideal_solar_cell_0.5_μm_thick_by_direct_absorption_percent": 0.1}, "structure": {"cell": {"a": 7.145, "c": 19.14}, "sites": [["Na", "3a", 0, 0, 0], ["Na", "3a", 0, 0, 0.4862], ["In", "3a", 0, 0, 0.209], ["Np", "3a", 0, 0, 0.6853], ["Cl", "9b", 0.0146, 0.3466, 0.7529], ["Cl", "9b", 0.0189, 0.5977, 0.2549]], "relaxed_in": "r²SCAN+rVV10", "starting_structure": "a calculated one from the Alexandria database"}, "ground_state": {"method": "r²SCAN+rVV10", "program": "dft", "energy_above_hull_meV_per_atom": 69, "magnetic_order": "ferromagnetic", "kind_of_order_is_decided_in_this_method": false}, "notes_on_the_results": {"notes": ["Every transition is moved up by 1.84 eV, which makes the least direct gap 3.76 eV, as in HSE06. That is also its band gap.", "The transition across r²SCAN+rVV10's least direct gap, at the zone-boundary point k = (0, 0, 1.5), is forbidden or nearly so: its Kane energy 2|p|²/m is under 0.01 eV. The first transition at that point whose mean Kane energy is 1 eV or more lies 2.23 eV higher.", "Direct absorption that is under 1 per μm, but can still matter in a thick piece, begins at the least direct gap of 3.76 eV.", "Some polarisation reaches 1 per μm at 4.02 eV, but from 4.07 to 4.69 eV none does, and only at 4.74 eV do they all. By axis, it is first reached at 4.74 eV across c and 4.02 eV along c. In between, the strongest absorption falls back to 0.00 per μm, at 4.35 eV.", "Up to 11 eV, the mean ε₂, smoothed by 0.1 eV, has peaks of 1.3 at 5.2 eV, 2.7 at 6.3 eV and 4.1 at 8.7 eV.", "A weaker band lies below the main absorption, and the onset at 1 per μm may be either's.", "The remaining notes are on the crystal's structure and ground state.", "The magnetic order is undecided, since the lowest states are too close to rank with confidence. The spins lie 7.1 Å or more apart and hardly couple, so they would be paramagnetic at all but the lowest temperatures."]}, "run_times": {"this_property": ["HSE06 single point with band energies, 2 runs (10 atoms, 3×3×3 k-mesh, bands at 3 k-points, spin-polarised): 2.0 to 10 min each on 16 vCPUs.", "PBEsol+U single point, 3 runs (10 atoms, 2×2×2 k-mesh, spin-polarised): 10 to 58 s each on 4 vCPUs (Intel Xeon), summing to 95 s.", "PBEsol+U search for the lowest filling of the orbitals (10 atoms, 2×2×2 k-mesh, spin-polarised, light settings): 2.0 min on 4 vCPUs (Intel Xeon).", "r²SCAN+rVV10 single point with independent-particle optics, 2 runs (10 atoms, 162 k-points, spin-polarised): 1.7 min (1 k-point for the optics, 31 empty bands) and 7.4 min (63 empty bands, k·p interpolation between the k-points) on 16 vCPUs (Intel Xeon).", "Together these used 6.0 vCPU-hours."]}}